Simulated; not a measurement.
{"formula": "LaRh3SiB", "space_group": "Cmcm", "property": "electric field gradients and quadrupole couplings", "method": {"name": "r²SCAN", "program": "dft", "known_error": "In our tests on 74 crystals, 83 quadrupole couplings of various elements lay typically 10% from the measured ones, and within 25% four times in five, though small ones can be far off."}, "notes": ["The gradients are for atoms at rest. Vzz is the tensor's principal value of largest size. A coupling is the size of eQVzz/h, for the isotope's tabulated quadrupole moment Q (Stone, IAEA, INDC(NDS)-0833, 2021). A site's number counts its element's sites in the structure's order."], "caution": "Some of these results are doubtful; see the notes after them.", "structure": {"cell": {"a": 5.722, "b": 12.18, "c": 5.735}, "sites": [["La", "4c", 0, 0.2455, 0.25], ["Rh", "4c", 0, 0.7036, 0.25], ["Rh", "8e", 0.2523, 0, 0], ["Si", "4c", 0, 0.895, 0.25], ["B", "4c", 0, 0.5331, 0.25]], "relaxed_in": "r²SCAN", "starting_structure": "a calculated one from the Alexandria database"}, "values": {"sites": {"La": {"Vzz_1e21_V_per_m2": 2.86, "asymmetry": 0.23, "isotope": "139La", "quadrupole_coupling_size_MHz": 14.3, "highest_NQR_line_MHz": 3.04}, "Rh1": {"Vzz_1e21_V_per_m2": -19.1, "asymmetry": 0.04}, "Rh2": {"Vzz_1e21_V_per_m2": 2.35, "asymmetry": 0.36}, "Si": {"Vzz_1e21_V_per_m2": -4.02, "asymmetry": 0.18}, "B": {"Vzz_1e21_V_per_m2": 0.66, "asymmetry": 0.17, "Vzz_axis": "along b (towards a neighbouring Rh)", "isotope": "11B", "quadrupole_coupling_size_MHz": 0.651, "highest_NQR_line_MHz": 0.327}}}, "ground_state": {"method": "r²SCAN", "program": "dft", "energy_above_hull_meV_per_atom": 68, "magnetic_order": "none"}, "notes_on_the_results": {"notes": ["By Löwdin's projections, B's p orbital along the axis of Vzz holds 0.79 electrons, and the two across it 0.84 each on average. These counts move charge from anions to cations, so they compare only between sites with like neighbours, and to about 0.03 electron. In our tests an imbalance of under 0.2 electron followed the gradient poorly.", "At La, Rh1, Rh2 and Si, a coarser mesh of k-points may change the gradient by up to a quarter, or by 0.04 × 10²¹ V/m² where it is small."]}, "run_times": {"this_property": ["r²SCAN single point with electric field gradients, 2 runs (12 atoms): 9 s (480 k-points) and 12 s (972 k-points) on 16 vCPUs (AMD EPYC).", "r²SCAN single point (12 atoms, 480 k-points): 11 s on 16 vCPUs (AMD EPYC).", "Together these used 8.5 vCPU-minutes."]}}